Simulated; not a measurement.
{"formula": "PbTe", "space_group": "Fm-3m", "property": "a first look at the mean thermal expansion and, from orthorhombic up, each axis's", "method": {"name": "quasi-harmonic phonons in a learned potential, starting from the crystal as relaxed in r²SCAN+rVV10", "program": "the learned potential PET-MAD", "settings": {"potential": "PET-MAD"}, "run_in": "PET-MAD", "by_quantity": ["bulk modulus: PET-MAD, Reuss's bound at 300 K, on a structure that the potential relaxed and DFT didn't", "Grüneisen parameter, linear thermal expansion: PET-MAD, quasi-harmonic to first order, on a structure that the potential relaxed and DFT didn't, at 300 K", "heat capacity: PET-MAD, quasi-harmonic to first order, at constant pressure, on a structure that the potential relaxed and DFT didn't, at 300 K"], "in_general": "The potential, not DFT, relaxes the crystal, whose phonons are calculated with it pulled and pushed. Grüneisen's relation gives the expansion, at the volume of 0 K. A potential's phonons can change erratically with strain. Which axis expands most is often wrong. The potential gives the forces and stresses. Our own scripts relax the crystal and take its compliance and force constants by finite differences, phonopy interpolates those, and the scripts sum over the modes.", "caveats": ["This first-order formula was chosen here over the full quasi-harmonic one because it matched measured expansions better, and this crystal may have been among those compared."]}, "structure": {"cell": {"a": 6.492}, "sites": [["Pb", "4a", 0, 0, 0], ["Te", "4b", 0.5, 0.5, 0.5]], "relaxed_in": "r²SCAN+rVV10", "starting_structure": "a measured one from the Crystallography Open Database"}, "values": {"mean_linear_thermal_expansion_at_300_K_by_a_learned_potential_in_10⁻⁶/K": 26.2, "mean_linear_thermal_expansion_from_300_to_1000_K_by_a_learned_potential_in_10⁻⁶/K": null, "mean_Grüneisen_parameter_at_300_K_by_a_learned_potential": 2.58, "thermal_pressure_coefficient_at_300_K_by_a_learned_potential_in_MPa/K": 3.0, "Reuss_bulk_modulus_at_300_K_by_a_learned_potential_in_GPa": "35.6 (and 38.6 at 0 K without vibrations)", "heat_capacity_at_constant_pressure_at_300_K_by_a_learned_potential_in_J/(K·mol_of_atoms)": 26.2, "thermal_expansion_along_a_at_300_K_by_a_learned_potential_in_10⁻⁶/K": 26.2, "thermal_expansion_along_b_at_300_K_by_a_learned_potential_in_10⁻⁶/K": 26.2, "thermal_expansion_along_c_at_300_K_by_a_learned_potential_in_10⁻⁶/K": 26.2}, "notes_on_the_results": {"notes": ["Thermal expansion, quasi-harmonic to first order, in the learned potential PET-MAD, which learned r²SCAN. The potential itself relaxed the crystal, to 35.11 Å³ per atom, and every value here is for that structure, which DFT didn't relax. The phonons are on a dense mesh, with the crystal pulled and pushed a little. It leaves out electrons, spins, defects, melting and other changes of phase, and any anharmonicity beyond the modes' shift with strain.", "At 300 K the mean linear coefficient is 26.2 × 10⁻⁶/K. The mean coefficient is 24.7 at 100 K, 26.0 at 200 K, 26.3 at 400 K and 26.3 at 500 K. By 700 K its mean length has changed by over 1.7%, beyond which this first-order theory isn't trusted. At face value, and if the crystal stays solid, it gives an average of 26.4 from 300 to 1000 K, which isn't counted as a result. The modes and the stiffness are kept as at 0 K, so a real crystal's coefficient usually rises further when hot.", "At 300 K the coefficient is the mean Grüneisen parameter, 2.58, times the heat capacity, 1.17 J/(K cm³), over three times the bulk modulus, 38.2 GPa by Reuss's bound, all at the volume that zero-point motion gives at 0 K. The first two multiply to the thermal pressure coefficient, by which the pressure rises at fixed volume: 3.00 MPa/K.", "The lowest third of the modes, at 35 cm⁻¹ on average and with 86% of their kinetic energy on Pb, have a Grüneisen parameter of 2.63, and add 9.0 × 10⁻⁶/K to the mean coefficient. For the middle third (59 cm⁻¹, 52% on Te) those are 3.06 and 10.4, and for the highest (93 cm⁻¹, 84% on Te) 2.03 and 6.8.", "Zero-point motion changes the static crystal's volume by +0.34%, and warming to 300 K by a further +2.08%. That takes the bulk modulus from the static crystal's 38.6 GPa to 35.6. The heat capacity at 300 K is 24.7 J/(K·mol of atoms) at constant volume, and 26.2 at constant pressure."]}, "run_times": {"this_calculation": ["The learned potential PET-MAD, relaxation (2 atoms): 10 s on 4 vCPUs (AMD EPYC).", "The learned potential PET-MAD, relaxation, and quasi-harmonic phonons in supercells (2-atom unit cell): 27 s on 4 vCPUs (AMD EPYC).", "Together these used 2.5 vCPU-minutes."]}}